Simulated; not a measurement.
{"formula": "Tl4PbTe3", "space_group": "I4/mcm", "property": "the gap and the moments in a hybrid functional", "method": {"name": "a hybrid functional, starting from the crystal as relaxed in r²SCAN+rVV10", "program": "dft", "settings": {"hybrid": "r2SCAN0"}, "run_in": "r²SCAN0", "as_run": ["The DFT code calculated the crystal as relaxed in r²SCAN+rVV10, with no atom moved, in r²SCAN0, which has 25% exact exchange at every range, with the rest of exchange and correlation from r²SCAN."], "in_general": "Bands and any moments are made self-consistent in the hybrid from the ground state's magnetic order, with atoms held and without spin–orbit coupling. The less a crystal screens, the more exact exchange it needs. In our tests against 125 nonmagnetic solids' measured gaps, HSE06 was mostly nearer where PBE0 gave under 5 eV, which averaged 0.5 too wide. PBE0 was nearer above. Beyond 6.5 eV both fell short. The DFT code gives the levels and the moments, and our own scripts find the band edges among them.", "caveats": ["Spin–orbit coupling, which is left out, may narrow or close this gap. In our tests on 186 insulators with lead, pooled over methods from PBE and r²SCAN to hybrids and G₀W₀, it took 0.3 eV off the gap in the median, and up to 1.4."]}, "notes": ["The DFT code calculated the crystal as relaxed in r²SCAN+rVV10, with no atom moved, in r²SCAN0, which has 25% exact exchange at every range, with the rest of exchange and correlation from r²SCAN."], "values": {"band_gap_by_r²SCAN0_in_eV": 1.16}, "structure": {"cell": {"a": 8.87, "c": 13.137}, "sites": [["Tl", "16l", 0.146, 0.646, 0.1605], ["Pb", "4c", 0, 0, 0], ["Te", "4a", 0, 0, 0.25], ["Te", "8h", 0.3356, 0.8356, 0]], "relaxed_in": "r²SCAN+rVV10", "starting_structure": "a measured one from the Crystallography Open Database"}, "notes_on_the_results": {"notes": ["Band gap (r²SCAN0): 1.16 eV, direct, at Γ. Spin–orbit coupling, which is left out, may narrow or close this gap. In our tests on 186 insulators with lead, pooled over methods from PBE and r²SCAN to hybrids and G₀W₀, it took 0.3 eV off the gap in the median, and up to 1.4. r²SCAN+rVV10's own gap is 0.36 eV, and direct."]}, "run_times": {"this_calculation": ["r²SCAN0 single point (16 atoms, 3×3×3 k-mesh): 23 s on 16 vCPUs (AMD EPYC).", "r²SCAN0 single point with band energies (16 atoms, 3×3×3 k-mesh, bands at 3 k-points): 82 s on 16 vCPUs (AMD EPYC).", "Together these used 28 vCPU-minutes."]}}